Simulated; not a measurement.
{"formula": "SrLaAgSe2S", "space_group": "Cmcm", "property": "refractive index and optical absorption", "method": {"name": "r²SCAN+rVV10 by independent particles, moved to HSE06's gap, without excitons, local fields, phonons or spin–orbit coupling", "program": "dft", "known_error": "In our tests on 54 crystals with direct gaps over 1.2 eV, it missed the refractive index measured below the gap by 3% on average, while Abbe numbers were about a quarter too high, and absorption near the edge was often only half the measured."}, "notes": ["r²SCAN+rVV10 misplaces the f levels of La, so the transitions from or to them are unreliable.", "The onsets share the error of HSE06's gap. In our tests on 80 compounds of Cu or Ag, HSE06 missed the measured gap by 0.35 eV on average, and was usually too narrow.", "Coordinates of k are in the reciprocal axes of the conventional cell.", "The remaining notes are on the crystal's structure and ground state.", "r²SCAN+rVV10 puts Cu's and Ag's filled d levels too high, so such a compound's gap is typically 0.6 to 1.1 eV too narrow, and can close."], "values": {"refractive_index_at_long_wavelengths": 2.53, "electronic_permittivity": 6.42, "refractive_index_at_589_nm": 2.73, "refractive_index_at_589_nm_by_polarisation": {"along a": 2.76, "along b": 2.74, "along c": 2.7}, "birefringence_at_long_wavelengths": 0.051, "birefringence_at_589_nm": 0.062, "abbe_number": null, "onset_of_direct_absorption_at_1_per_μm_eV": 2.84, "onset_above_band_gap_eV": 0.54, "onset_of_direct_absorption_at_10_per_μm_eV": 3.38, "direct_absorption_at_589_nm_per_μm": 0, "efficiency_of_an_ideal_solar_cell_0.5_μm_thick_by_direct_absorption_percent": 5.4}, "structure": {"cell": {"a": 4.251, "b": 13.63, "c": 10.77}, "sites": [["Ag", "4c", 0, 0.4772, 0.25], ["Sr", "4c", 0, 0.7426, 0.25], ["La", "4a", 0, 0, 0], ["Se", "8f", 0, 0.352, 0.065], ["S", "4c", 0, 0.0852, 0.25]], "relaxed_in": "r²SCAN+rVV10", "starting_structure": "a calculated one from the Open Quantum Materials Database"}, "ground_state": {"method": "r²SCAN+rVV10", "program": "dft", "energy_above_hull_meV_per_atom": 26, "magnetic_order": "none"}, "notes_on_the_results": {"notes": ["Every transition is moved up by 0.44 eV, which makes the least direct gap 2.71 eV, as in HSE06. The band gap in HSE06 is 2.31 eV, and without phonons nothing is absorbed between the two.", "The transition across r²SCAN+rVV10's least direct gap, at a point near k = (0, 0.57, 0), is weak: its Kane energy 2|p|²/m is 0.16 eV, as a mean over polarisations (0.00 along a, 0.00 along b and 0.49 along c). The first transition at that point whose mean Kane energy is 1 eV or more lies 0.96 eV higher.", "Some polarisation reaches 1 per μm at 2.76 eV, and at 2.85 eV all of them do, a spread of 0.09 eV. By axis, it is first reached at 2.84 eV along a, 2.85 eV along b and 2.76 eV along c.", "Up to 10 eV, the mean ε₂, smoothed, has peaks of 8.9 at 4.0 eV and 8.2 at 5.6 eV.", "The mean index rises by 0.1883 from 656 to 486 nm, for an Abbe number of 9.2, which doesn't count, since the crystal absorbs at or near those wavelengths.", "Sunlight (AM1.5G) offers 8.8 mA/cm² above the band gap of 2.31 eV, of which a film 500 nm thick on a mirror, with no reflection at its front, absorbs 3.0 by direct transitions. With only the radiative loss of a perfect absorber with that gap, a film's efficiency would be 5.4%. With so indirect a gap a real film also absorbs with a phonon's help, as silicon does, and could be far more efficient."]}, "run_times": {"this_property": ["HSE06 single point with band energies (12 atoms, 48 k-points, bands at 2 k-points): 29 s on 16 vCPUs (AMD EPYC).", "r²SCAN+rVV10 single point with independent-particle optics, 2 runs (12 atoms, 81 k-points): 35 s (1 k-point for the optics, 56 empty bands) and 10 min (91 empty bands) on 4 vCPUs (AMD EPYC).", "Together these used 52 vCPU-minutes."]}}